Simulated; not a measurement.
{"material": "amorphous SiO₂/largely crystalline HfO₂ with an oxide layer of 50% Al and 50% Zr", "family": "dipole layers between amorphous silica and largely crystalline hafnia", "design": {"dopant": "Al", "codopant": "Zr", "share": 50}, "added_cations_1e14_per_cm2": {"Al": 3.63, "Zr": 3.63}, "method": "Learned potentials made this structure. NEP89 quenched the two films, and PET-MAD relaxed them, and then, with every mass set to 25 u, melted the middle of the stack at 5000 K, held it at 3200 K for 4.5 ps, cooled it to 1400 K in 9 ps and then to 100 K, and relaxed it. r²SCAN at 500 eV (PAW, Γ point, dipole correction) then relaxed it for up to 12 steps, towards 0.12 eV/Å. Atoms tagged 0 stayed where the potentials put them, and those tagged 2 moved as one body. The undoped stacks' and crystalline oxides' values were calculated beforehand in the DFT code, with the same PAW files. A threshold shift is the vacuum step of a blank, which is the same stack with a layer of HfO₂, less this stack's.", "check_against_measurements": "This method missed its check: for six elements, differences between mean shifts were 0.32 V off, where 0.25 was allowed and predicting no change gives 0.44. That supports a large change's direction, and not its size. The other quantities are unchecked. Measured with Al alone, in other stacks: +40 mV for each 10¹⁴/cm² (Suarez-Segovia et al., IEEE Electron Device Letters), and +0.12 V for 0.56 nm of its oxide (Zheng et al., IEEE Transactions on Electron Devices, 2022). No measured shift was compared for Zr.", "limits": "There is no silicon channel, gate metal or fixed charge, and the layer was put at the interface by hand. The potentials have no explicit long-range electrostatics. PET-MAD's energies favour large dipoles more than r²SCAN's do, so it probably exaggerates differences between layers. The slab's free faces can set its gap. The melt's height is fixed by an assumed volume for each oxide, which the added thickness mostly repeats.", "note": "This is one small glass. Its step scatters from glass to glass by 0.6 to 1.2 V, depending on the layer, so only the mean of many is a prediction. A state's shares are as the DFT code divides it among the atoms, and another division would give other shares.", "zero_of_the_shifts": "The blank only adds HfO₂ to HfO₂, which should shift nothing, yet its vacuum step lies 0.26 ± 0.05 V from that of the stack with no layer, for an unknown cause. So the zero of these shifts is unsure by about that much, and those from the blank were mostly more negative than the measured ones.", "threshold_shift_of_all_cells_V": {"mean": 0.092, "standard_error": 0.076, "cells": 128, "mean_from_the_stack_with_no_layer": 0.357}, "r2SCAN": {"vacuum_step_hafnia_less_silica_eV": -1.76, "slab_gap_eV": 3.991, "highest_filled_state_shares": {"O": 0.95, "Si": 0.0, "Hf": 0.05, "Al": 0.0, "Zr": 0.0}, "lowest_empty_state_shares": {"O": 0.39, "Si": 0.03, "Hf": 0.22, "Al": 0.01, "Zr": 0.35}, "threshold_shift_V": -0.625, "largest_force_left_eV_per_angstrom": 0.119, "dopants": {"Al": {"effective_coordination_number": 3.92, "oxygen_bond_angstrom": 1.764, "share_of_its_oxygens_on_Si": 0.46, "share_of_its_oxygens_on_Hf": 0.38}, "Zr": {"effective_coordination_number": 5.4, "oxygen_bond_angstrom": 2.083, "share_of_its_oxygens_on_Si": 0.32, "share_of_its_oxygens_on_Hf": 0.64}}, "Si_O_Si_bridges": 40, "oxygens_on_one_Si": 16, "O_O_bonds": 0}, "structure_from_the_learned_potentials": {"cell_angstrom": [10.5, 10.5, 29.0], "elements": "O Si Si Si O O O Si O O O Si Si O Si O Si Si Si O Si O O Si O O O Si Si O O O O O Si O O Si O O Si O O O O Si O O Si O O O O Si O Si O O O Si Si O O Si O O O O O O O O Hf O O Hf O O O O Hf O O Hf Hf O Hf O O O Hf O Hf O O O O O Hf O Hf O O O Hf O O Hf O O Hf Hf O O Hf O O O O Hf Hf O O O O Hf O Hf O O Hf O O O Hf O O O Hf O Hf O O Hf Al Zr O O O O O O O O O O Zr O O Al Zr O Zr Al Al O", "tags": "1110001111100100011011100101100111000101100000110010101100000111001000012121221112122112221111122121211122121111212222112211112222121122222211211111111111111111111111", "positions_angstrom": [[5.627, 4.177, 15.106], [4.082, 4.647, 11.497], [6.368, 7.432, 9.388], [1.159, 3.825, 6.202], [6.919, 7.622, 6.217], [6.469, 1.469, 6.439], [10.177, 4.14, 10.128], [9.052, 3.606, 11.166], [3.734, 4.052, 12.992], [3.202, 0.033, 13.582], [0.768, 9.76, 13.141], [8.874, 3.632, 6.527], [10.361, 4.846, 8.702], [7.544, 0.022, 11.314], [3.841, 4.795, 6.005], [1.033, 4.197, 7.788], [7.846, 0.888, 7.116], [8.236, 0.996, 10.2], [4.118, 9.43, 10.341], [4.77, 3.497, 5.606], [6.952, 5.666, 11.834], [9.818, 0.761, 10.311], [3.141, 8.669, 11.4], [8.081, 8.376, 7.101], [1.217, 0.791, 8.438], [8.321, 4.829, 11.885], [1.856, 8.238, 7.619], [7.614, 9.652, 12.7], [0.571, 10.493, 9.674], [8.982, 2.022, 6.82], [10.392, 9.069, 9.071], [5.693, 4.734, 11.508], [5.357, 8.441, 10.087], [6.779, 6.369, 13.245], [2.26, 1.358, 7.336], [3.602, 4.779, 7.604], [3.718, 9.927, 8.829], [0.095, 2.39, 13.624], [2.317, 4.683, 5.413], [7.989, 2.569, 10.504], [4.596, 3.302, 14.148], [7.567, 8.204, 8.66], [1.594, 2.268, 6.187], [10.159, 4.002, 5.575], [4.715, 6.122, 5.684], [6.066, 3.047, 6.489], [3.204, 5.973, 11.424], [4.607, 0.314, 11.071], [0.318, 7.854, 8.094], [0.245, 6.421, 8.868], [1.681, 0.153, 10.897], [8.157, 9.908, 6.56], [4.592, 0.467, 16.817], [4.162, 3.597, 8.547], [9.777, 2.848, 12.349], [6.884, 3.619, 15.992], [7.372, 3.883, 5.965], [3.384, 2.216, 8.148], [7.768, 0.681, 8.702], [3.17, 9.232, 7.452], [5.41, 7.195, 6.694], [3.845, 3.806, 10.116], [7.107, 6.612, 10.537], [1.824, 0.267, 12.53], [5.585, 6.609, 8.208], [2.811, 0.039, 6.559], [5.474, 2.235, 13.307], [9.612, 7.793, 6.974], [8.996, 4.578, 7.85], [4.389, 8.449, 6.762], [5.712, 3.369, 8.061], [8.814, 8.666, 12.962], [4.261, 10.499, 23.158], [2.137, 10.462, 17.88], [5.734, 0.0, 21.774], [3.312, 10.31, 19.569], [2.969, 8.757, 23.531], [8.254, 6.998, 21.579], [8.959, 9.25, 15.752], [7.506, 8.793, 19.926], [2.804, 0.175, 15.85], [8.257, 3.499, 21.58], [1.797, 8.92, 19.895], [4.261, 3.5, 23.161], [6.846, 5.252, 22.065], [1.282, 9.013, 15.857], [0.724, 5.597, 18.409], [5.729, 7.001, 21.771], [0.162, 1.749, 23.582], [0.162, 8.751, 23.584], [8.313, 0.723, 15.662], [10.084, 7.348, 18.758], [8.102, 3.54, 19.416], [6.89, 1.788, 19.699], [1.946, 5.065, 19.896], [3.008, 0.0, 21.573], [5.409, 8.748, 23.586], [3.865, 8.725, 16.155], [9.513, 3.499, 23.162], [4.05, 7.348, 13.842], [1.595, 5.254, 22.059], [1.752, 1.654, 19.897], [0.548, 5.157, 16.464], [9.696, 1.327, 14.418], [1.599, 1.752, 22.058], [0.477, 7.003, 21.768], [3.113, 5.269, 15.705], [6.849, 1.75, 22.066], [8.266, 4.222, 15.523], [1.338, 3.448, 18.052], [5.518, 1.939, 17.924], [8.169, 6.919, 19.388], [5.733, 3.501, 21.774], [7.063, 5.281, 19.962], [1.598, 8.752, 22.057], [0.482, 0.001, 21.768], [0.16, 5.251, 23.584], [5.407, 5.251, 23.587], [9.304, 6.73, 15.162], [2.897, 3.253, 19.444], [9.511, 7.0, 23.161], [8.259, 10.494, 21.581], [3.93, 3.249, 17.696], [6.097, 8.949, 12.727], [6.773, 3.669, 17.68], [8.225, 0.151, 19.394], [3.006, 3.502, 21.577], [9.516, 10.498, 23.16], [8.22, 5.252, 23.535], [8.222, 1.752, 23.536], [0.952, 8.729, 18.099], [2.966, 5.256, 23.53], [4.696, 9.062, 18.95], [9.444, 1.97, 19.599], [6.847, 8.75, 22.064], [3.002, 7.009, 21.575], [0.481, 3.502, 21.769], [2.97, 1.753, 23.53], [4.258, 7.002, 23.159], [5.41, 1.75, 23.587], [5.593, 9.059, 17.222], [7.02, 0.015, 17.658], [8.22, 8.749, 23.537], [2.089, 3.618, 16.077], [8.046, 7.718, 15.979], [2.686, 7.16, 15.521], [6.687, 1.993, 15.922], [1.959, 7.059, 17.588], [7.361, 7.484, 17.609], [1.472, 1.77, 13.03], [4.314, 1.593, 19.537], [7.218, 0.228, 13.878], [1.424, 1.593, 16.203], [9.234, 1.791, 17.058], [1.511, 7.213, 13.739], [9.965, 10.112, 18.518], [0.377, 1.495, 18.122], [9.357, 4.976, 18.887], [0.442, 3.727, 14.532], [5.772, 7.596, 13.851], [10.379, 8.464, 14.268], [3.519, 2.485, 15.074], [5.142, 0.387, 12.914], [9.779, 4.99, 15.288], [2.901, 7.301, 12.468], [6.412, 8.125, 15.405]]}, "structure_after_r2SCAN": {"cell_angstrom": [10.5, 10.5, 29.0], "elements": "O Si Si Si O O O Si O O O Si Si O Si O Si Si Si O Si O O Si O O O Si Si O O O O O Si O O Si O O Si O O O O Si O O Si O O O O Si O Si O O O Si Si O O Si O O O O O O O O Hf O O Hf O O O O Hf O O Hf Hf O Hf O O O Hf O Hf O O O O O Hf O Hf O O O Hf O O Hf O O Hf Hf O O Hf O O O O Hf Hf O O O O Hf O Hf O O Hf O O O Hf O O O Hf O Hf O O Hf Al Zr O O O O O O O O O O Zr O O Al Zr O Zr Al Al O", "tags": "1110001111100100011011100101100111000101100000110010101100000111001000012121221112122112221111122121211122121111212222112211112222121122222211211111111111111111111111", "positions_angstrom": [[5.778, 4.139, 14.974], [4.143, 4.651, 11.444], [6.38, 7.415, 9.38], [1.159, 3.825, 6.202], [6.919, 7.622, 6.217], [6.469, 1.469, 6.439], [10.224, 4.138, 10.132], [9.096, 3.58, 11.148], [3.801, 4.065, 12.938], [3.308, -0.034, 13.502], [0.916, 9.613, 13.039], [8.874, 3.632, 6.527], [10.361, 4.846, 8.702], [7.532, 0.084, 11.305], [3.841, 4.795, 6.005], [1.033, 4.197, 7.788], [7.846, 0.888, 7.116], [8.254, 1.02, 10.18], [4.138, 9.42, 10.322], [4.77, 3.497, 5.606], [7.011, 5.627, 11.78], [9.828, 0.75, 10.312], [3.143, 8.686, 11.384], [8.081, 8.376, 7.101], [1.217, 0.791, 8.438], [8.386, 4.804, 11.889], [1.856, 8.238, 7.619], [7.658, 9.624, 12.626], [0.571, 10.484, 9.654], [8.982, 2.022, 6.82], [10.392, 9.069, 9.071], [5.756, 4.697, 11.439], [5.362, 8.407, 10.094], [6.809, 6.345, 13.177], [2.26, 1.358, 7.336], [3.602, 4.779, 7.604], [3.718, 9.927, 8.829], [0.159, 2.235, 13.52], [2.317, 4.683, 5.413], [8.015, 2.599, 10.444], [4.735, 3.288, 14.021], [7.567, 8.204, 8.66], [1.594, 2.268, 6.187], [10.159, 4.002, 5.575], [4.715, 6.122, 5.684], [6.066, 3.047, 6.489], [3.293, 5.989, 11.332], [4.629, 0.306, 11.041], [0.318, 7.854, 8.094], [0.245, 6.421, 8.868], [1.721, 0.117, 10.817], [8.157, 9.908, 6.56], [4.722, 0.357, 16.644], [4.162, 3.597, 8.547], [9.79, 2.744, 12.299], [7.024, 3.542, 15.842], [7.372, 3.883, 5.965], [3.384, 2.216, 8.148], [7.768, 0.681, 8.702], [3.17, 9.232, 7.452], [5.41, 7.195, 6.694], [3.855, 3.769, 10.113], [7.159, 6.577, 10.49], [1.939, 0.15, 12.434], [5.585, 6.609, 8.208], [2.811, 0.039, 6.559], [5.622, 2.278, 13.115], [9.612, 7.793, 6.974], [8.996, 4.578, 7.85], [4.389, 8.449, 6.762], [5.712, 3.369, 8.061], [8.883, 8.659, 12.831], [4.405, 10.386, 22.955], [2.244, 10.36, 17.714], [5.877, -0.113, 21.57], [3.44, 10.217, 19.376], [3.112, 8.644, 23.327], [8.397, 6.885, 21.376], [9.035, 9.117, 15.622], [7.642, 8.678, 19.722], [2.916, 0.033, 15.712], [8.4, 3.386, 21.377], [1.922, 8.828, 19.715], [4.405, 3.387, 22.958], [6.989, 5.139, 21.861], [1.353, 8.891, 15.733], [0.848, 5.488, 18.206], [5.872, 6.888, 21.568], [0.306, 1.636, 23.378], [0.305, 8.638, 23.38], [8.39, 0.604, 15.584], [10.204, 7.235, 18.583], [8.258, 3.418, 19.213], [7.029, 1.677, 19.488], [2.046, 4.952, 19.707], [3.152, -0.112, 21.369], [5.553, 8.635, 23.383], [3.93, 8.604, 16.062], [9.657, 3.386, 22.958], [4.078, 7.311, 13.75], [1.738, 5.141, 21.856], [1.88, 1.573, 19.691], [0.714, 5.16, 16.22], [9.804, 1.143, 14.319], [1.742, 1.638, 21.854], [0.621, 6.89, 21.565], [3.268, 5.153, 15.57], [6.992, 1.637, 21.863], [8.419, 4.097, 15.36], [1.478, 3.378, 17.821], [5.641, 1.86, 17.748], [8.293, 6.792, 19.187], [5.877, 3.388, 21.571], [7.214, 5.149, 19.773], [1.741, 8.639, 21.853], [0.626, -0.112, 21.564], [0.304, 5.138, 23.38], [5.55, 5.138, 23.384], [9.357, 6.622, 14.978], [3.03, 3.171, 19.247], [9.655, 6.887, 22.957], [8.403, 10.381, 21.377], [4.102, 3.174, 17.544], [6.14, 8.934, 12.636], [6.912, 3.586, 17.519], [8.357, 0.035, 19.205], [3.15, 3.389, 21.374], [9.66, 10.384, 22.957], [8.363, 5.139, 23.331], [8.366, 1.639, 23.332], [1.059, 8.622, 17.939], [3.11, 5.143, 23.327], [4.836, 8.97, 18.819], [9.598, 1.85, 19.453], [6.99, 8.637, 21.861], [3.145, 6.896, 21.371], [0.624, 3.389, 21.565], [3.113, 1.64, 23.326], [4.402, 6.889, 22.956], [5.554, 1.637, 23.383], [5.684, 8.953, 17.07], [7.167, -0.11, 17.456], [8.363, 8.636, 23.334], [2.19, 3.516, 15.847], [8.102, 7.595, 15.807], [2.738, 7.014, 15.419], [6.782, 1.921, 15.771], [2.102, 6.962, 17.478], [7.448, 7.329, 17.433], [1.547, 1.651, 12.931], [4.439, 1.489, 19.358], [7.273, 0.159, 13.846], [1.559, 1.486, 16.032], [9.325, 1.736, 16.937], [1.547, 7.064, 13.646], [10.078, 10.019, 18.302], [0.507, 1.408, 17.954], [9.478, 4.861, 18.634], [0.531, 3.587, 14.403], [5.788, 7.576, 13.732], [10.436, 8.376, 14.147], [3.692, 2.41, 14.925], [5.24, 0.417, 12.85], [9.9, 4.912, 15.097], [2.913, 7.274, 12.4], [6.474, 8.072, 15.27]]}, "run_times": ["melt and quench of 2 cells with the learned potential PET-MAD, 64 runs (166 atoms): 2,160 to 4,729 s each on 4 vCPUs (Intel Xeon).", "r²SCAN relaxation, 128 runs (166 atoms): 83 to 837 s each on 16 vCPUs (AMD EPYC, Intel Xeon).", "HSE06 single point, 4 runs (166 atoms): 379 to 714 s each on 16 vCPUs (AMD EPYC, Intel Xeon)."]}